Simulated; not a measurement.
{"formula": "ZrPd2Si2", "space_group": "Cmc2_1", "property": "plasma frequency and Fermi velocity", "method": {"name": "r²SCAN", "program": "The DFT code and BoltzTraP2 26.3.1", "known_error": "In our tests on 28 metals, its plasma frequencies missed the measured ones by 13% in the median and were mostly too high, most of all in the magnets Fe and FeSn, at 1.7 and 2.6 times the measured."}, "notes": ["BoltzTraP2 interpolated the bands from 228 irreducible k-points. The sums over the Fermi surface are at 300 K, without spin–orbit coupling. The plasma frequency is Drude's, unscreened. All electrons are taken to have one mean free path λ, which isn't calculated. Correlations that make electrons heavier are left out."], "caution": "The crystal's structure or ground state is in some doubt; see the notes after the results.", "structure": {"cell": {"a": 3.839, "b": 11.235, "c": 7.341}, "sites": [["Zr", "4a", 0, 0.0901, 0], ["Pd", "4a", 0, 0.1843, 0.3849], ["Pd", "4a", 0, 0.3824, 0.1467], ["Si", "4a", 0, 0.2492, 0.6939], ["Si", "4a", 0, 0.4466, 0.8219]], "relaxed_in": "r²SCAN", "starting_structure": "a calculated one from the Alexandria database"}, "values": {"plasma_frequency_eV": 3.13, "rms_fermi_velocity_1e5_m_per_s": 4.06, "resistivity_times_mean_free_path_1e-16_ohm_m2": 21.3, "lowest_plasma_frequency_eV": 2.8, "highest_plasma_frequency_eV": 3.41, "resistivity_times_mean_free_path_along_best_axis_1e-16_ohm_m2": 17.2, "resistivity_times_mean_free_path_along_worst_axis_1e-16_ohm_m2": 30.2}, "ground_state": {"method": "r²SCAN", "program": "dft", "energy_above_hull_meV_per_atom": 23, "magnetic_order": "none"}, "notes_on_the_results": {"notes": ["The plasma frequency is 3.41 eV along b, 3.17 along a and 2.80 along c, with a root mean square of 3.13. On their own k-mesh, these sums have 0.36 states per eV and atom at the Fermi level.", "The resistivity times λ is 17.2 × 10⁻¹⁶ Ω m² along b, 20.1 along a and 30.2 along c, with a harmonic mean of 21.3.", "The remaining notes are on the crystal's structure and ground state.", "Another structure of this formula, one built by analogy with a form of ZrNi₂Si₂, in space group I4/mmm, lies 8 meV per atom below the crystal."]}, "run_times": {"this_property": ["r²SCAN single point with band energies, 3 runs (10 atoms, 300 k-points): from 12 s (bands at 228 k-points) to 20 s (bands at 320 k-points) on 16 vCPUs, summing to 47 s.", "BoltzTraP2, band interpolation and Boltzmann transport, 2 runs (10 atoms, 6 bands): 4 s (102 irreducible k-points) and 4 s (228 irreducible k-points) on 4 vCPUs (AMD EPYC).", "Together these used 13 vCPU-minutes."]}}